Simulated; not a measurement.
{"formula": "RbBaTaO4", "space_group": "P2_1/m", "property": "effective masses", "method": {"name": "r²SCAN+rVV10 without spin–orbit coupling or phonons, as the bare bands' conductivity masses, averaged over each edge's carriers at 300 K", "program": "The DFT code and BoltzTraP2 26.3.1", "known_error": "We have no test on bands as narrow as its holes', whose masses depend strongly on the functional, and whose real carriers often hop as small polarons, while in our tests the electrons' masses of 12 semiconductors were 8% off HSE06's."}, "notes": ["A carrier's mass is the harmonic mean over directions.", "The distance to the next band is the least at one k-point, among the states within 0.1 eV of the edge.", "Values are capped at 50 mₑ. A heavier mass is only rough, and the interpolation's noise can make it far too light.", "The remaining notes are on the crystal's structure and ground state.", "In a wide-gap oxide of Ti, V, Nb, Ta, Mo or W, the gap in r²SCAN+rVV10 is typically 0 to 15% below the measured edge of absorption, by our tests."], "values": {"electron_mass_mₑ": 0.71, "electron_masses_by_direction_mₑ": {"along b": 0.65, "at 24° from [101]": 0.67, "at 15° from [10−1]": 0.83}, "electron_density_of_states_mass_mₑ": 0.7, "effective_density_of_conduction_states_at_300_K_per_cm3": 1.5e+19, "conduction_bottom_at": "Γ", "distance_to_the_next_conduction_band_eV": 1.45, "hole_mass_mₑ": 14, "hole_masses_by_direction_mₑ": {"along b": 5.8, "along a": 23, "along c": "over 50"}, "hole_density_of_states_mass_mₑ": 13, "effective_density_of_valence_states_at_300_K_per_cm3": 1.2e+21, "valence_top_at": "Γ", "distance_to_the_next_valence_band_eV": 0.07}, "structure": {"cell": {"a": 6.918, "b": 6.257, "c": 8.109, "beta": 90.04}, "sites": [["Rb", "2e", 0.1098, 0.25, 0.3652], ["Ba", "2e", 0.3108, 0.25, 0.9109], ["Ta", "2e", 0.812, 0.25, 0.8576], ["O", "2e", 0.9336, 0.25, 0.059], ["O", "2e", 1.0053, 0.25, 0.6984], ["O", "4f", 0.3542, 0.5178, 0.1566]], "relaxed_in": "r²SCAN+rVV10", "starting_structure": "a calculated one from the Alexandria database"}, "ground_state": {"method": "r²SCAN+rVV10", "program": "dft", "energy_above_hull_meV_per_atom": 145, "magnetic_order": "none"}, "notes_on_the_results": {"notes": ["Holes, whose edge lies at Γ: 5.84 mₑ along b, 22.9 along a and 810 along c, with a harmonic mean of 13.9. Their density-of-states mass, with all bands and valleys, is 12.8 mₑ. At the edge's own wavevector, the next band lies 0.23 eV lower. Among the states within 0.1 eV of the edge, that vertical distance falls to about 0.07 eV."]}, "run_times": {"this_property": ["r²SCAN+rVV10 single point with band energies, 5 runs (14 atoms, 36 k-points): from 7 s (bands at 48 k-points) to 36 s (bands at 320 k-points) on 16 vCPUs (Intel Xeon), summing to 1.7 min.", "r²SCAN+rVV10 single point with band energies (14 atoms, 36 k-points, bands at 1 k-point): 18 s on 4 vCPUs (Intel Xeon).", "BoltzTraP2, band interpolation and Boltzmann transport (14 atoms, 9 bands, 491 irreducible k-points): 5 s on 4 vCPUs (Intel Xeon).", "Together these used 28 vCPU-minutes."]}}